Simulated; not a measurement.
{"formula": "FeCoNi6", "space_group": "P4/mmm", "property": "optical response and colour of a metal", "method": {"name": "r²SCAN", "program": "dft", "known_error": "In our tests on 21 metals, its reflectance near 633 nm missed the measured one by 4 percentage points in the median, but by 19 to 28 in copper, TiN and AuAl₂, and in an earlier test by 38 in VN."}, "notes": ["The spectrum is that of independent particles, without local fields or spin–orbit coupling. The free electrons' damping isn't calculated, but taken as 0.1 eV. The transitions between bands are smeared by 0.1 eV, and their lifetimes, which would smooth peaks and dips, are left out.", "A reflectance is a flat surface's at normal incidence, and the colour is that of its mirror reflection in daylight. They and ε are means over polarisations. The film is free-standing and has that mean ε, and the sunlight is AM1.5G. The sphere is far smaller than the wavelength, and a value for a range is a mean over photon energy.", "These are the figures of the magnetic order that is given, and can change much with that order. The plasma energy and colour can be far off if the moments are false.", "The lowest plasmon is taken as the first energy at which ε₁ rises through zero with an ε₂ under 2, or under 5 if that zero is sharp. The strongest peak of energy loss can lie far higher. Over 8 eV ε₁ often grazes zero, so the plasmon can be many eV wide, and another zero could have counted. Its energy hasn't been tested against measurement.", "The remaining notes are on the crystal's structure and ground state.", "r²SCAN puts the magnetic metals Cr, Fe and Co too low in energy beside many of their compounds, so one that has been made can seem unstable, most of all where that element is among its competing phases.", "r²SCAN can give a metal moments that are too large, or that the real one lacks, and can choose the wrong order."], "values": {"unscreened_plasma_energy_of_free_electrons_eV": 6.62, "least_unscreened_plasma_energy_over_polarisations_eV": 6.56, "polarisation_of_plasmon_and_onset": "none, as they are those of the mean ε", "lowest_plasmon_eV": 11.56, "interband_onset_eV": null, "reflectance_percent": {"450 nm": 66, "550 nm": 67, "633 nm": 69, "650 nm": 68}, "permittivity_at_633_nm": {"ε1": -13, "ε2": 28}, "interband_ε2": {"0.5 eV": 37, "0.75 eV": 37, "1 eV": 39, "1.25 eV": 29, "1.5 eV": 35, "2 eV": 27, "3 eV": 13, "5 eV": 4.4}, "plasmonic_quality_−ε1/ε2_at_633_nm": 0.48, "colour_CIELAB": {"L*": 86, "a*": 1, "b*": 1, "C*": 1}, "sunlight_absorbed_by_an_opaque_piece_percent": 29, "daylight_through_a_10_nm_film_percent": 17, "width_of_hyperbolic_range_eV": 0.0, "absorption_of_a_small_sphere_in_water_um2_per_um3": {"400 to 700 nm": 12, "700 to 1350 nm": 3.7}, "mean_interband_ε2_from_800_to_2500_nm": 35}, "structure": {"cell": {"a": 4.968, "c": 3.489}, "sites": [["Fe", "1a", 0, 0, 0], ["Co", "1c", 0.5, 0.5, 0], ["Ni", "2f", 0, 0.5, 0], ["Ni", "4k", 0.251, 0.251, 0.5]], "relaxed_in": "r²SCAN", "starting_structure": "a calculated one from the Alexandria database"}, "ground_state": {"method": "r²SCAN", "program": "dft", "energy_above_hull_meV_per_atom": 18, "magnetic_order": "ferromagnetic"}, "notes_on_the_results": {"notes": ["The mean ε₁ first rises through zero at 6.29 eV, but with an ε₂ of 4.6 that is too damped to count as a plasmon. With such a loss a zero counts only if its width is under a fifth of its energy, and this one's width is 2.20 eV. The lowest zero that is sharp, or has little loss, is the plasmon at 11.56 eV.", "Up to 8 eV, the mean ε₂ of the transitions between bands has a local peak of 6.1 at 6.5 eV. It is already over 1 at 0.3 eV, the lowest energy that is looked at, so no onset is given. A clear window, in which it stays under 1 just above the plasmon, is looked for only where the plasmon lies under 5 eV.", "The absorption of a small sphere of it in water has no strong, clear peak between 0.5 and 5 eV, but rises to 113 μm² per μm³ by 5 eV. The sphere's plasmon needs ε₁ near −3.5 and a small ε₂."]}, "run_times": {"this_property": ["r²SCAN single point with independent-particle optics (8 atoms, 980 k-points, 490-point k-mesh for the optics, 148 bands, k·p interpolation between the k-points, spin-polarised): 3.8 min on 4 vCPUs (AMD EPYC)."]}}